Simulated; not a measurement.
{"material": "amorphous Ni₆₀Nb₄₀", "nominal_atomic_percent": {"Nb": 40, "Ni": 60}, "how_its_cells_were_made": "The learned potential PET-MAD-S 1.6 cooled 6 melts of about 100 atoms (starting temperature 1800 to 2200 K) at 14 to 18 K/ps, with its pressure corrected to DFT's, to 45% of their starting temperature, and then to 300 K in a few ps. VASP, in r²SCAN at one k-point, without spin, then relaxed each glass's atoms and volume at 0 K. So fast a quench leaves more disorder than a real glass has, and the composition may really crystallise or unmix.", "cell": "Number 4 of 6. One cell's values scatter about the glass's.", "atoms_in_the_cell": {"Nb": 40, "Ni": 60}, "structure": {"method": "A learned potential's quench, relaxed in r²SCAN by VASP.", "cubic_cell_side_angstrom": 11.07, "positions_angstrom": {"Nb": [[2.74, 5.21, 9.45], [6.74, 6.5, 7.13], [3.89, 5.61, 0.98], [7.3, 9.12, 10.29], [6.94, 3.8, 8.72], [6.82, 5.87, 4.17], [4.82, 4.57, 6.48], [3.45, 2.79, 0.11], [6.9, 6.03, 0.28], [8.37, 3.36, 3.6], [3.48, 2.38, 5.27], [6.88, 10.79, 1.44], [10.68, 7.53, 5.49], [2.41, 8.73, 5.94], [0.98, 2.06, 1.13], [2.15, 4.17, 2.77], [4.57, 10.08, 10.36], [9.85, 7.08, 0.97], [10.07, 2.87, 8.2], [10.61, 9.5, 7.32], [2.3, 6.03, 5.26], [8.0, 1.59, 6.32], [1.08, 8.3, 3.28], [8.69, 0.83, 10.3], [9.34, 9.72, 3.2], [8.21, 3.55, 0.42], [1.77, 9.4, 9.57], [0.37, 0.64, 9.0], [6.1, 10.58, 7.86], [10.71, 5.47, 3.69], [1.22, 7.06, 7.95], [10.07, 8.53, 9.68], [0.99, 1.43, 4.8], [9.37, 1.35, 1.78], [5.99, 1.38, 9.92], [6.56, 9.17, 3.98], [3.42, 1.09, 8.26], [10.3, 5.35, 9.77], [2.68, 10.28, 1.78], [5.9, 2.61, 4.31]], "Ni": [[3.73, 9.39, 7.97], [7.45, 0.7, 3.58], [1.13, 6.99, 10.56], [4.37, 4.84, 3.91], [5.63, 8.09, 8.75], [4.02, 10.95, 6.03], [4.34, 3.36, 8.8], [1.18, 3.89, 5.13], [9.64, 6.99, 7.62], [5.49, 8.75, 6.28], [0.02, 11.06, 0.21], [10.39, 4.39, 1.43], [10.44, 2.83, 10.57], [8.72, 11.05, 8.15], [4.52, 0.8, 1.15], [6.19, 0.13, 5.47], [0.45, 11.05, 2.73], [0.06, 5.16, 6.8], [1.32, 4.46, 0.2], [7.96, 8.78, 7.88], [3.44, 7.55, 9.67], [1.73, 10.99, 6.83], [9.18, 9.76, 0.74], [4.77, 6.88, 5.08], [6.59, 2.13, 1.66], [1.69, 2.83, 9.43], [7.46, 8.14, 1.71], [3.13, 6.87, 3.09], [4.36, 3.05, 2.37], [1.22, 2.37, 7.08], [5.41, 7.05, 2.56], [8.62, 10.31, 5.63], [1.19, 6.28, 1.77], [5.21, 7.7, 0.15], [0.46, 8.97, 0.97], [6.18, 4.51, 2.19], [4.06, 8.92, 4.02], [2.42, 4.33, 7.23], [5.62, 2.06, 7.12], [10.42, 0.87, 6.6], [8.0, 6.63, 9.33], [5.29, 5.73, 9.3], [2.46, 0.57, 10.65], [8.02, 7.96, 5.64], [4.98, 9.29, 1.8], [0.12, 10.08, 4.98], [3.85, 6.81, 7.38], [7.26, 3.97, 6.04], [8.84, 4.85, 7.62], [10.89, 2.95, 3.31], [5.64, 3.84, 10.95], [9.94, 3.3, 5.63], [2.7, 1.52, 2.8], [9.68, 1.05, 4.32], [2.41, 10.62, 4.23], [4.78, 0.2, 3.48], [8.92, 5.63, 5.43], [2.8, 8.07, 0.88], [8.35, 5.52, 2.21], [8.98, 7.34, 3.56]]}}, "density": {"method": "The volume that VASP's r²SCAN gave after the learned potential's quench.", "known_error": "Against 31 measured amorphous metals it was 3% high on average, and its root-mean-square error in a change was 9%.", "g_per_cm3": 8.86}, "resistivity": {"method": "Calculated by the Kubo–Greenwood formula, in r²SCAN without spin, by our plane-wave PAW DFT code, at 500 eV on a shifted 3×3×3 mesh. The formula's delta function is broadened to a half-width of 0.1 eV at 1/e of its height. The conductivity is averaged over the axes. The structure is VASP's relaxed one, with no thermal motion, so the temperature enters only by the Fermi function. Spin–orbit coupling, localisation beyond the cell, and a real sample's impurities, voids and surfaces are left out.", "known_error": "It narrowly missed our bar on 93 measured amorphous metals with under 40% of Mn, Fe and Co. It was about 10% low on average, and the root-mean-square error of the logarithm was 26% (32% among films), against 53% for one constant. By a split made afterwards, the 71 that are based on transition metals give 21% against 28%, with 83% of clearly different pairs in the right order, where our bar is 85%. All ten that measure over 300 µΩ cm came out at 0.4 to 0.7 of that. Only one of the 93 held nitrogen, and none was a boride or phosphide of an early transition metal.", "cautions": ["Some of these results are doubtful; see the notes after them."], "at_300_k_microohm_cm": 147.0, "at_other_broadenings_microohm_cm": {"0.05 eV": 152.0, "0.2 eV": 142.0, "0.4 eV": 137.0}, "notes_on_the_results": {"cautions": ["In this cell, the program found no broadening at which the conductivity is level at 300 K.", "Among the checked alloys that were calculated at 100 to 200 µΩ cm, one constant did as well as this method (22%), so a small difference from another such alloy may not be real."]}}, "density_of_states": {"method": "Our sums over the same levels, in r²SCAN without spin, by our plane-wave PAW DFT code, each broadened by exp(−x²/s²) with s = 0.15 eV, and counting both spins.", "known_error": "It wasn't checked against measurements. A measured Sommerfeld coefficient is larger than the bare one, by the electrons' coupling to vibrations and spins.", "at_the_fermi_level_per_ev_and_atom": 0.89}, "run_times": ["r²SCAN ground state and Kubo–Greenwood sums in our DFT code (100 atoms): 305 s on 16 vCPUs (AMD EPYC)."]}